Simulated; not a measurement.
{"material": "amorphous SiO₂/largely crystalline HfO₂ with an oxide layer of 75% Sr and 25% Zr", "family": "dipole layers between amorphous silica and largely crystalline hafnia", "design": {"dopant": "Sr", "codopant": "Zr", "share": 25}, "added_cations_1e14_per_cm2": {"Sr": 5.44, "Zr": 1.81}, "method": "Learned potentials made this structure. NEP89 quenched the two films, and PET-MAD relaxed them, and then, with every mass set to 25 u, melted the middle of the stack at 5000 K, held it at 3200 K for 4.5 ps, cooled it to 1400 K in 9 ps and then to 100 K, and relaxed it. r²SCAN at 500 eV (PAW, Γ point, dipole correction) then relaxed it for up to 12 steps, towards 0.12 eV/Å. Atoms tagged 0 stayed where the potentials put them, and those tagged 2 moved as one body. The undoped stacks' and crystalline oxides' values were calculated beforehand in the DFT code, with the same PAW files. A threshold shift is the vacuum step of a blank, which is the same stack with a layer of HfO₂, less this stack's.", "check_against_measurements": "This method missed its check: for six elements, differences between mean shifts were 0.32 V off, where 0.25 was allowed and predicting no change gives 0.44. That supports a large change's direction, and not its size. The other quantities are unchecked. Measured with Sr alone, in other stacks: the most negative of five caps of unknown dose (Kirsch et al., Applied Physics Letters, 2008), whose shifts were 0.25 to 0.6 V in size (Sivasubramani et al., VLSI Symposium 2007). No measured shift was compared for Zr.", "limits": "There is no silicon channel, gate metal or fixed charge, and the layer was put at the interface by hand. The potentials have no explicit long-range electrostatics. PET-MAD's energies favour large dipoles more than r²SCAN's do, so it probably exaggerates differences between layers. The slab's free faces can set its gap. The melt's height is fixed by an assumed volume for each oxide, which the added thickness mostly repeats.", "note": "This is one small glass. Its step scatters from glass to glass by 0.6 to 1.2 V, depending on the layer, so only the mean of many is a prediction. A state's shares are as the DFT code divides it among the atoms, and another division would give other shares.", "zero_of_the_shifts": "The blank only adds HfO₂ to HfO₂, which should shift nothing, yet its vacuum step lies 0.26 ± 0.05 V from that of the stack with no layer, for an unknown cause. So the zero of these shifts is unsure by about that much, and those from the blank were mostly more negative than the measured ones.", "threshold_shift_of_all_cells_V": {"mean": -1.057, "standard_error": 0.075, "cells": 128, "mean_from_the_stack_with_no_layer": -0.793}, "r2SCAN": {"vacuum_step_hafnia_less_silica_eV": -0.873, "slab_gap_eV": 4.201, "highest_filled_state_shares": {"Si": 0.0, "O": 0.95, "Hf": 0.05, "Sr": 0.0, "Zr": 0.0}, "lowest_empty_state_shares": {"Si": 0.0, "O": 0.48, "Hf": 0.45, "Sr": 0.05, "Zr": 0.01}, "threshold_shift_V": -0.906, "largest_force_left_eV_per_angstrom": 0.102, "dopants": {"Sr": {"effective_coordination_number": 5.1, "oxygen_bond_angstrom": 2.54, "share_of_its_oxygens_on_Si": 0.36, "share_of_its_oxygens_on_Hf": 0.68}, "Zr": {"effective_coordination_number": 5.13, "oxygen_bond_angstrom": 2.088, "share_of_its_oxygens_on_Si": 0.17, "share_of_its_oxygens_on_Hf": 0.83}}, "Si_O_Si_bridges": 43, "oxygens_on_one_Si": 10, "O_O_bonds": 0}, "structure_from_the_learned_potentials": {"cell_angstrom": [10.5, 10.5, 29.0], "elements": "Si O O Si O O O O O O O O O O Si O O O O Si O Si O Si O O O Si O O Si O Si Si O O O O O Si O O Si Si Si Si Si O O O O O O Si Si O O O Si Si Si Si O O O O O O Si Si O O O O O Hf O O Hf Hf O O O Hf Hf O Hf O Hf O O Hf O O O O O O O O O O Hf Hf O Hf O Hf Hf Hf O O Hf O O O O O O O O Hf O O O O O O Hf O O Hf O Hf Hf O Hf O Hf Hf Hf O O O O O O O O O Sr Sr O Sr Zr O O O Zr Sr Sr Sr", "tags": "011000001100101101111111010100100110011011101011111001101100001100000110122221121212221222111222221221211121111121112211121121211222111122212122111111111111111111", "positions_angstrom": [[5.218, 5.362, 7.898], [2.649, 1.447, 12.524], [6.853, 3.831, 11.003], [4.324, 3.213, 6.009], [1.137, 1.319, 5.824], [6.629, 0.207, 6.027], [0.399, 10.289, 7.979], [4.559, 6.758, 7.339], [2.004, 2.961, 10.363], [5.574, 10.454, 13.299], [2.836, 3.386, 5.367], [2.194, 7.564, 6.554], [0.701, 8.066, 9.888], [7.838, 1.337, 8.144], [1.627, 2.063, 9.056], [10.186, 5.598, 9.992], [4.456, 1.588, 6.137], [9.262, 9.652, 9.746], [7.676, 5.904, 9.592], [1.201, 0.716, 12.888], [5.177, 5.387, 9.506], [3.942, 10.24, 9.187], [2.716, 0.829, 9.119], [6.038, 2.645, 11.758], [0.028, 6.51, 5.406], [0.57, 0.347, 11.42], [10.154, 7.907, 7.56], [0.018, 6.95, 10.896], [5.563, 3.87, 5.133], [4.366, 4.037, 7.431], [1.776, 9.66, 15.296], [4.326, 9.26, 6.186], [7.028, 4.199, 5.834], [8.987, 5.136, 8.986], [9.067, 7.425, 11.494], [3.38, 8.829, 8.551], [7.637, 2.713, 6.043], [4.426, 9.918, 10.712], [6.24, 1.164, 11.109], [1.472, 2.885, 6.103], [4.473, 3.022, 11.421], [8.896, 9.892, 12.379], [8.079, 8.464, 12.293], [0.607, 7.782, 6.236], [2.905, 2.85, 11.72], [0.201, 0.11, 6.357], [9.5, 0.098, 11.072], [2.476, 4.1, 12.639], [1.48, 9.801, 13.686], [6.427, 2.632, 13.321], [6.724, 8.928, 11.492], [1.792, 2.91, 7.695], [9.182, 0.542, 6.046], [6.471, 5.377, 10.594], [8.902, 2.034, 9.203], [9.522, 5.233, 7.456], [8.75, 1.489, 10.728], [0.014, 1.884, 9.034], [10.381, 8.952, 8.792], [7.81, 1.194, 6.542], [5.103, 0.162, 6.579], [3.623, 8.076, 7.125], [8.624, 3.59, 9.131], [0.38, 1.83, 13.704], [5.194, 0.178, 8.186], [0.514, 9.245, 5.522], [6.644, 5.122, 7.129], [0.252, 3.848, 5.63], [9.777, 5.136, 5.868], [5.734, 10.226, 11.706], [1.066, 6.497, 11.994], [8.309, 4.967, 5.147], [10.225, 0.933, 18.366], [5.418, 8.497, 22.043], [5.42, 5.778, 21.858], [1.922, 7.033, 23.44], [1.921, 5.779, 21.858], [7.149, 4.745, 20.314], [8.953, 4.281, 19.445], [5.416, 1.777, 23.432], [7.977, 2.423, 19.332], [3.667, 0.484, 23.796], [4.624, 2.095, 18.541], [7.168, 9.615, 22.329], [0.169, 4.37, 22.346], [1.916, 3.252, 22.05], [3.372, 7.933, 17.81], [7.165, 2.924, 23.866], [8.915, 1.777, 23.434], [8.918, 3.256, 22.053], [2.442, 2.461, 17.444], [3.648, 0.746, 17.358], [7.473, 9.474, 20.218], [7.168, 8.179, 23.862], [1.912, 0.529, 21.845], [8.922, 5.783, 21.864], [8.915, 0.53, 21.845], [1.92, 8.499, 22.042], [0.25, 7.132, 20.518], [0.166, 2.924, 23.867], [5.417, 0.526, 21.844], [5.291, 1.086, 16.211], [3.668, 4.367, 22.338], [0.477, 9.471, 18.184], [0.291, 4.201, 20.242], [5.482, 5.756, 19.659], [3.67, 8.181, 23.861], [1.801, 6.16, 19.802], [6.519, 2.307, 17.78], [0.082, 5.409, 16.885], [6.81, 7.249, 19.371], [1.343, 7.607, 18.155], [5.419, 7.031, 23.441], [4.741, 9.422, 18.001], [0.527, 4.303, 15.323], [7.233, 0.387, 18.096], [7.165, 0.483, 23.801], [3.672, 5.736, 23.813], [8.155, 0.058, 15.186], [7.346, 2.662, 16.008], [5.927, 4.298, 18.155], [3.669, 9.616, 22.325], [9.526, 3.852, 17.573], [4.224, 4.208, 15.955], [7.169, 5.736, 23.819], [1.863, 5.134, 17.978], [8.919, 8.502, 22.051], [10.26, 9.611, 20.163], [8.662, 0.532, 19.589], [5.419, 3.251, 22.047], [0.176, 5.736, 23.822], [1.915, 1.777, 23.433], [9.238, 6.101, 18.665], [6.671, 8.922, 18.217], [6.564, 1.126, 14.694], [9.622, 6.81, 15.851], [0.17, 9.617, 22.327], [0.164, 0.482, 23.802], [8.921, 7.034, 23.447], [8.982, 7.685, 19.945], [7.168, 4.37, 22.344], [6.939, 8.024, 16.461], [3.666, 2.925, 23.862], [0.173, 8.18, 23.86], [3.646, 4.63, 20.04], [4.598, 6.371, 17.695], [0.284, 9.581, 16.071], [8.942, 8.805, 18.119], [2.321, 10.181, 18.499], [5.885, 6.163, 11.828], [1.599, 2.054, 19.738], [2.538, 2.938, 14.876], [3.455, 7.306, 19.786], [6.245, 5.52, 15.963], [8.653, 8.542, 15.578], [2.734, 8.508, 15.903], [2.465, 0.581, 15.677], [7.932, 7.942, 13.799], [3.706, 4.044, 17.801], [9.806, 1.909, 16.04], [3.483, 6.152, 11.501], [0.067, 4.439, 12.982]]}, "structure_after_r2SCAN": {"cell_angstrom": [10.5, 10.5, 29.0], "elements": "Si O O Si O O O O O O O O O O Si O O O O Si O Si O Si O O O Si O O Si O Si Si O O O O O Si O O Si Si Si Si Si O O O O O O Si Si O O O Si Si Si Si O O O O O O Si Si O O O O O Hf O O Hf Hf O O O Hf Hf O Hf O Hf O O Hf O O O O O O O O O O Hf Hf O Hf O Hf Hf Hf O O Hf O O O O O O O O Hf O O O O O O Hf O O Hf O Hf Hf O Hf O Hf Hf Hf O O O O O O O O O Sr Sr O Sr Zr O O O Zr Sr Sr Sr", "tags": "011000001100101101111111010100100110011011101011111001101100001100000110122221121212221222111222221221211121111121112211121121211222111122212122111111111111111111", "positions_angstrom": [[5.218, 5.362, 7.898], [2.583, 1.418, 12.471], [6.793, 3.78, 10.919], [4.324, 3.213, 6.009], [1.137, 1.319, 5.824], [6.629, 0.207, 6.027], [0.399, 10.289, 7.979], [4.559, 6.758, 7.339], [1.921, 2.952, 10.35], [5.481, 10.408, 13.224], [2.836, 3.386, 5.367], [2.194, 7.564, 6.554], [0.704, 8.1, 9.903], [7.838, 1.337, 8.144], [1.598, 2.049, 9.04], [10.183, 5.636, 9.972], [4.456, 1.588, 6.137], [9.203, 9.626, 9.691], [7.662, 5.893, 9.6], [1.112, 0.706, 12.785], [5.16, 5.399, 9.5], [3.924, 10.245, 9.168], [2.702, 0.833, 9.1], [5.964, 2.607, 11.668], [0.028, 6.51, 5.406], [0.517, 0.321, 11.311], [10.154, 7.907, 7.56], [0.015, 6.974, 10.892], [5.563, 3.87, 5.133], [4.366, 4.037, 7.431], [1.567, 9.638, 15.192], [4.326, 9.26, 6.186], [7.028, 4.199, 5.834], [8.983, 5.151, 8.984], [9.061, 7.437, 11.481], [3.38, 8.829, 8.551], [7.637, 2.713, 6.043], [4.373, 9.902, 10.688], [6.202, 1.128, 11.036], [1.472, 2.885, 6.103], [4.405, 2.977, 11.317], [8.839, 9.893, 12.33], [8.028, 8.464, 12.236], [0.607, 7.782, 6.236], [2.85, 2.829, 11.679], [0.201, 0.11, 6.357], [9.44, 0.077, 11.013], [2.446, 4.075, 12.61], [1.316, 9.785, 13.582], [6.3, 2.607, 13.238], [6.694, 8.918, 11.398], [1.792, 2.91, 7.695], [9.182, 0.542, 6.046], [6.444, 5.344, 10.576], [8.889, 2.046, 9.19], [9.522, 5.233, 7.456], [8.716, 1.487, 10.702], [-0.013, 1.875, 8.99], [10.381, 8.952, 8.792], [7.81, 1.194, 6.542], [5.103, 0.162, 6.579], [3.623, 8.076, 7.125], [8.64, 3.605, 9.142], [0.273, 1.833, 13.566], [5.194, 0.178, 8.186], [0.514, 9.245, 5.522], [6.644, 5.122, 7.129], [0.252, 3.848, 5.63], [9.777, 5.136, 5.868], [5.691, 10.198, 11.644], [1.05, 6.493, 11.986], [8.309, 4.967, 5.147], [9.985, 0.972, 18.238], [5.129, 8.545, 21.897], [5.13, 5.826, 21.712], [1.633, 7.08, 23.294], [1.632, 5.827, 21.712], [6.874, 4.788, 20.173], [8.679, 4.32, 19.299], [5.127, 1.825, 23.286], [7.722, 2.455, 19.202], [3.378, 0.532, 23.65], [4.377, 2.113, 18.449], [6.878, 9.662, 22.183], [-0.12, 4.418, 22.2], [1.627, 3.3, 21.904], [3.123, 7.929, 17.672], [6.876, 2.972, 23.72], [8.626, 1.825, 23.288], [8.629, 3.303, 21.907], [2.215, 2.496, 17.306], [3.43, 0.764, 17.272], [7.204, 9.511, 20.069], [6.878, 8.226, 23.716], [1.623, 0.576, 21.699], [8.633, 5.831, 21.718], [8.626, 0.578, 21.699], [1.631, 8.547, 21.896], [-0.031, 7.173, 20.366], [-0.123, 2.971, 23.722], [5.128, 0.574, 21.698], [5.039, 1.145, 16.088], [3.379, 4.415, 22.193], [0.246, 9.507, 18.092], [0.02, 4.267, 20.091], [5.216, 5.797, 19.537], [3.381, 8.228, 23.715], [1.525, 6.196, 19.668], [6.268, 2.334, 17.673], [-0.14, 5.412, 16.749], [6.527, 7.29, 19.239], [1.099, 7.639, 18.03], [5.13, 7.078, 23.295], [4.489, 9.424, 17.784], [0.335, 4.304, 15.204], [6.98, 0.413, 17.957], [6.876, 0.53, 23.655], [3.382, 5.783, 23.667], [7.974, 0.08, 15.114], [7.13, 2.688, 15.915], [5.676, 4.319, 18.032], [3.38, 9.663, 22.179], [9.278, 3.881, 17.434], [4.01, 4.244, 15.83], [6.88, 5.784, 23.673], [1.625, 5.167, 17.843], [8.63, 8.549, 21.905], [9.99, 9.65, 20.033], [8.408, 0.567, 19.449], [5.13, 3.299, 21.901], [-0.113, 5.784, 23.676], [1.626, 1.825, 23.287], [8.934, 6.134, 18.522], [6.414, 8.956, 18.08], [6.38, 1.135, 14.631], [9.448, 6.841, 15.739], [-0.119, 9.665, 22.181], [-0.126, 0.53, 23.656], [8.632, 7.082, 23.301], [8.696, 7.709, 19.818], [6.879, 4.417, 22.198], [6.728, 8.039, 16.348], [3.377, 2.972, 23.716], [-0.116, 8.228, 23.714], [3.372, 4.655, 19.898], [4.34, 6.371, 17.564], [0.085, 9.599, 15.973], [8.704, 8.849, 17.986], [2.087, 10.215, 18.413], [5.904, 6.097, 11.848], [1.356, 2.12, 19.598], [2.37, 2.901, 14.798], [3.206, 7.333, 19.65], [6.076, 5.519, 15.892], [8.472, 8.569, 15.518], [2.489, 8.435, 15.746], [2.277, 0.542, 15.589], [7.8, 7.95, 13.726], [3.472, 4.084, 17.672], [9.603, 1.934, 15.918], [3.481, 6.163, 11.678], [-0.001, 4.419, 12.847]]}, "run_times": ["melt and quench of 2 cells with the learned potential PET-MAD, 64 runs (162 atoms): 3,407 to 6,170 s each on 4 vCPUs (AMD EPYC).", "r²SCAN relaxation, 128 runs (162 atoms): 111 to 1,262 s each on 16 vCPUs (AMD EPYC, Intel Xeon).", "HSE06 single point, 4 runs (162 atoms): 439 to 702 s each on 16 vCPUs (AMD EPYC)."]}